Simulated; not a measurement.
{"series": "HF splitting across the bonds of amorphous As₂Se₃", "what_changes": "the bond", "about": "These values are gathered from the members' own records, and the series may have further members that aren't given here. A pair of members is compared in the methods that have both. The methods disagree on it if two put it in opposite orders, each by more than any stated margin, and it's otherwise too close to tell if one is within that margin. Signs are counted likewise. A percentage is null where the mean size is within the margin. Agreement between methods doesn't show that they're right.", "quantities": [{"quantity": "the lowest top over the free gas, in eV", "methods_and_checks": ["Plane-wave PAW DFT in VASP 6.6.1, at Γ, in periodic amorphous cells with no surface, which a learned potential quenched or annealed and DFT relaxed. The learned potential PET-MAD searched the bonds, and r²SCAN+rVV10 repeated a few. The other methods are single points at its structures. A molecule H–Y splits across a bond M–X, to give M–Y and X–H. It reacts, with no second one to help it, and energies have no zero-point term. A top is a path's highest saddle, and its barrier counts from the lowest minimum found before it, inside the film. A lowest value is among the few bonds that DFT repeated, and a typical one is a mean over about three near the potential's median. Energies over the free gas include the strain of making room in a cell of fixed volume, which a surface would spare, and which can outweigh the bonds' own energies in a dense film or for a large molecule. At a metal, Y usually ends among several cations, of which M is only one and needn't be the nearest, so a film's different bonds can give much the same products. In a silicate X may have no second Si, so that the reaction there cuts no bridge between two Si. These reactions missed our thin check against measurements: the lowest energies of reaction were about 1.1 eV (530%) too low, the measured ones lay between our lowest and typical ones, and one of three orders was wrong. In small molecules all four functionals put such tops about 0.2 eV (15%) under CCSD(T)'s, so their agreement doesn't bound the error. A typical value is also unsure by about 0.2 eV (11 to 27%), from the choice of bonds. In films with a metal, a harder search moved values by up to 0.4 eV (about half their size), and a large molecule's typical ones by far more."], "members": [{"member": "As–As", "r²SCAN+rVV10": 0.76, "r²SCAN": 0.89, "rev-vdW-DF2": 0.73, "PBE0-D3(BJ)": 0.92}, {"member": "As–Se", "r²SCAN+rVV10": 0.48, "r²SCAN": 0.63, "rev-vdW-DF2": 0.45, "PBE0-D3(BJ)": 0.68}, {"member": "Se–Se", "note": "M and X stay bonded. The path's stretches weren't all joined by saddles' own descents, so it may have a further hump.", "r²SCAN+rVV10": 1.46, "r²SCAN": 1.63, "rev-vdW-DF2": 1.24, "PBE0-D3(BJ)": 1.77}], "agreement": {"margin": 0.1, "all methods": {"on_each_member's_sign": {"agree": 3, "disagree": 0}, "on_each_pair's_order": {"agree": 3, "disagree": 0}}, "r²SCAN against r²SCAN+rVV10": {"on_each_member's_sign": {"agree": 3, "disagree": 0}, "on_each_pair's_order": {"agree": 3, "disagree": 0}, "mean_difference": 0.15, "mean_absolute_difference_as_percent_of_the_mean_size": 16.7, "mean_absolute_difference_in_changes_between_members_as_percent_of_their_mean_size": 4.1}, "rev-vdW-DF2 against r²SCAN+rVV10": {"on_each_member's_sign": {"agree": 3, "disagree": 0}, "on_each_pair's_order": {"agree": 3, "disagree": 0}, "mean_difference": -0.0933, "mean_absolute_difference_as_percent_of_the_mean_size": 10.4, "mean_absolute_difference_in_changes_between_members_as_percent_of_their_mean_size": 19.4}, "PBE0-D3(BJ) against r²SCAN+rVV10": {"on_each_member's_sign": {"agree": 3, "disagree": 0}, "on_each_pair's_order": {"agree": 3, "disagree": 0}, "mean_difference": 0.223, "mean_absolute_difference_as_percent_of_the_mean_size": 24.8, "mean_absolute_difference_in_changes_between_members_as_percent_of_their_mean_size": 15.3}}}, {"quantity": "the barrier at the bond with the lowest top, in eV", "methods_and_checks": ["Plane-wave PAW DFT in VASP 6.6.1, at Γ, in periodic amorphous cells with no surface, which a learned potential quenched or annealed and DFT relaxed. The learned potential PET-MAD searched the bonds, and r²SCAN+rVV10 repeated a few. The other methods are single points at its structures. A molecule H–Y splits across a bond M–X, to give M–Y and X–H. It reacts, with no second one to help it, and energies have no zero-point term. A top is a path's highest saddle, and its barrier counts from the lowest minimum found before it, inside the film. A lowest value is among the few bonds that DFT repeated, and a typical one is a mean over about three near the potential's median. Energies over the free gas include the strain of making room in a cell of fixed volume, which a surface would spare, and which can outweigh the bonds' own energies in a dense film or for a large molecule. At a metal, Y usually ends among several cations, of which M is only one and needn't be the nearest, so a film's different bonds can give much the same products. In a silicate X may have no second Si, so that the reaction there cuts no bridge between two Si. These reactions missed our thin check against measurements: the lowest energies of reaction were about 1.1 eV (530%) too low, the measured ones lay between our lowest and typical ones, and one of three orders was wrong. In small molecules all four functionals put such tops about 0.2 eV (15%) under CCSD(T)'s, so their agreement doesn't bound the error. A typical value is also unsure by about 0.2 eV (11 to 27%), from the choice of bonds. In films with a metal, a harder search moved values by up to 0.4 eV (about half their size), and a large molecule's typical ones by far more."], "members": [{"member": "As–As", "r²SCAN+rVV10": 1.22, "r²SCAN": 1.22, "rev-vdW-DF2": 1.13, "PBE0-D3(BJ)": 1.36}, {"member": "As–Se", "r²SCAN+rVV10": 0.82, "r²SCAN": 0.82, "rev-vdW-DF2": 0.69, "PBE0-D3(BJ)": 0.92}, {"member": "Se–Se", "note": "M and X stay bonded. The path's stretches weren't all joined by saddles' own descents, so it may have a further hump.", "r²SCAN+rVV10": 1.91, "r²SCAN": 1.93, "rev-vdW-DF2": 1.64, "PBE0-D3(BJ)": 2.13}], "agreement": {"margin": 0.1, "all methods": {"on_each_member's_sign": {"agree": 3, "disagree": 0}, "on_each_pair's_order": {"agree": 3, "disagree": 0}}, "r²SCAN against r²SCAN+rVV10": {"on_each_member's_sign": {"agree": 3, "disagree": 0}, "on_each_pair's_order": {"agree": 3, "disagree": 0}, "mean_difference": 0.00667, "mean_absolute_difference_as_percent_of_the_mean_size": 0.5, "mean_absolute_difference_in_changes_between_members_as_percent_of_their_mean_size": 1.8}, "rev-vdW-DF2 against r²SCAN+rVV10": {"on_each_member's_sign": {"agree": 3, "disagree": 0}, "on_each_pair's_order": {"agree": 3, "disagree": 0}, "mean_difference": -0.163, "mean_absolute_difference_as_percent_of_the_mean_size": 12.4, "mean_absolute_difference_in_changes_between_members_as_percent_of_their_mean_size": 16.5}, "PBE0-D3(BJ) against r²SCAN+rVV10": {"on_each_member's_sign": {"agree": 3, "disagree": 0}, "on_each_pair's_order": {"agree": 3, "disagree": 0}, "mean_difference": 0.153, "mean_absolute_difference_as_percent_of_the_mean_size": 11.6, "mean_absolute_difference_in_changes_between_members_as_percent_of_their_mean_size": 11.0}}}, {"quantity": "the lowest energy of reaction, in eV", "methods_and_checks": ["Plane-wave PAW DFT in VASP 6.6.1, at Γ, in periodic amorphous cells with no surface, which a learned potential quenched or annealed and DFT relaxed. The learned potential PET-MAD searched the bonds, and r²SCAN+rVV10 repeated a few. The other methods are single points at its structures. A molecule H–Y splits across a bond M–X, to give M–Y and X–H. It reacts, with no second one to help it, and energies have no zero-point term. A top is a path's highest saddle, and its barrier counts from the lowest minimum found before it, inside the film. A lowest value is among the few bonds that DFT repeated, and a typical one is a mean over about three near the potential's median. Energies over the free gas include the strain of making room in a cell of fixed volume, which a surface would spare, and which can outweigh the bonds' own energies in a dense film or for a large molecule. At a metal, Y usually ends among several cations, of which M is only one and needn't be the nearest, so a film's different bonds can give much the same products. In a silicate X may have no second Si, so that the reaction there cuts no bridge between two Si. These reactions missed our thin check against measurements: the lowest energies of reaction were about 1.1 eV (530%) too low, the measured ones lay between our lowest and typical ones, and one of three orders was wrong. In small molecules all four functionals put such tops about 0.2 eV (15%) under CCSD(T)'s, so their agreement doesn't bound the error. A typical value is also unsure by about 0.2 eV (11 to 27%), from the choice of bonds. In films with a metal, a harder search moved values by up to 0.4 eV (about half their size), and a large molecule's typical ones by far more."], "members": [{"member": "As–As", "r²SCAN+rVV10": -0.07, "r²SCAN": 0.08, "rev-vdW-DF2": 0.0, "PBE0-D3(BJ)": 0.12}, {"member": "As–Se", "r²SCAN+rVV10": 0.01, "r²SCAN": 0.16, "rev-vdW-DF2": 0.03, "PBE0-D3(BJ)": 0.13}, {"member": "Se–Se", "note": "M and X stay bonded.", "r²SCAN+rVV10": 1.03, "r²SCAN": 1.19, "rev-vdW-DF2": 0.86, "PBE0-D3(BJ)": 1.31}], "agreement": {"margin": 0.1, "all methods": {"on_each_member's_sign": {"agree": 1, "disagree": 0, "too_close_to_tell": 2}, "on_each_pair's_order": {"agree": 2, "disagree": 0, "too_close_to_tell": 1}}, "r²SCAN against r²SCAN+rVV10": {"on_each_member's_sign": {"agree": 1, "disagree": 0, "too_close_to_tell": 2}, "on_each_pair's_order": {"agree": 2, "disagree": 0, "too_close_to_tell": 1}, "mean_difference": 0.153, "mean_absolute_difference_as_percent_of_the_mean_size": 41.4, "mean_absolute_difference_in_changes_between_members_as_percent_of_their_mean_size": 0.9}, "rev-vdW-DF2 against r²SCAN+rVV10": {"on_each_member's_sign": {"agree": 1, "disagree": 0, "too_close_to_tell": 2}, "on_each_pair's_order": {"agree": 2, "disagree": 0, "too_close_to_tell": 1}, "mean_difference": -0.0267, "mean_absolute_difference_as_percent_of_the_mean_size": 23.4, "mean_absolute_difference_in_changes_between_members_as_percent_of_their_mean_size": 21.8}, "PBE0-D3(BJ) against r²SCAN+rVV10": {"on_each_member's_sign": {"agree": 1, "disagree": 0, "too_close_to_tell": 2}, "on_each_pair's_order": {"agree": 2, "disagree": 0, "too_close_to_tell": 1}, "mean_difference": 0.197, "mean_absolute_difference_as_percent_of_the_mean_size": 53.2, "mean_absolute_difference_in_changes_between_members_as_percent_of_their_mean_size": 14.5}}}, {"quantity": "a typical top over the free gas, in eV", "methods_and_checks": ["Plane-wave PAW DFT in VASP 6.6.1, at Γ, in periodic amorphous cells with no surface, which a learned potential quenched or annealed and DFT relaxed. The learned potential PET-MAD searched the bonds, and r²SCAN+rVV10 repeated a few. The other methods are single points at its structures. A molecule H–Y splits across a bond M–X, to give M–Y and X–H. It reacts, with no second one to help it, and energies have no zero-point term. A top is a path's highest saddle, and its barrier counts from the lowest minimum found before it, inside the film. A lowest value is among the few bonds that DFT repeated, and a typical one is a mean over about three near the potential's median. Energies over the free gas include the strain of making room in a cell of fixed volume, which a surface would spare, and which can outweigh the bonds' own energies in a dense film or for a large molecule. At a metal, Y usually ends among several cations, of which M is only one and needn't be the nearest, so a film's different bonds can give much the same products. In a silicate X may have no second Si, so that the reaction there cuts no bridge between two Si. These reactions missed our thin check against measurements: the lowest energies of reaction were about 1.1 eV (530%) too low, the measured ones lay between our lowest and typical ones, and one of three orders was wrong. In small molecules all four functionals put such tops about 0.2 eV (15%) under CCSD(T)'s, so their agreement doesn't bound the error. A typical value is also unsure by about 0.2 eV (11 to 27%), from the choice of bonds. In films with a metal, a harder search moved values by up to 0.4 eV (about half their size), and a large molecule's typical ones by far more."], "members": [{"member": "As–As", "note": "It's over 3 bonds. A doubt at one of them: The path's stretches weren't all joined by saddles' own descents, so it may have a further hump. A doubt at one of them: The path's stretches weren't all joined by saddles' own descents, so it may have a further hump.", "r²SCAN+rVV10": 1.46, "r²SCAN": 1.6, "rev-vdW-DF2": 1.34, "PBE0-D3(BJ)": 1.66}, {"member": "As–Se", "note": "It's over 3 bonds. A doubt at one of them: The path's stretches weren't all joined by saddles' own descents, so it may have a further hump.", "r²SCAN+rVV10": 0.97, "r²SCAN": 1.13, "rev-vdW-DF2": 0.88, "PBE0-D3(BJ)": 1.21}, {"member": "Se–Se", "note": "It's over 3 bonds. The potential found a path of this reaction's own at only 5 of 32 random bonds. M and X stay bonded at 1 of them.", "r²SCAN+rVV10": 1.7, "r²SCAN": 1.85, "rev-vdW-DF2": 1.45, "PBE0-D3(BJ)": 2.04}], "agreement": {"margin": 0.1, "all methods": {"on_each_member's_sign": {"agree": 3, "disagree": 0}, "on_each_pair's_order": {"agree": 3, "disagree": 0}}, "r²SCAN against r²SCAN+rVV10": {"on_each_member's_sign": {"agree": 3, "disagree": 0}, "on_each_pair's_order": {"agree": 3, "disagree": 0}, "mean_difference": 0.15, "mean_absolute_difference_as_percent_of_the_mean_size": 10.9, "mean_absolute_difference_in_changes_between_members_as_percent_of_their_mean_size": 2.7}, "rev-vdW-DF2 against r²SCAN+rVV10": {"on_each_member's_sign": {"agree": 3, "disagree": 0}, "on_each_pair's_order": {"agree": 3, "disagree": 0}, "mean_difference": -0.153, "mean_absolute_difference_as_percent_of_the_mean_size": 11.1, "mean_absolute_difference_in_changes_between_members_as_percent_of_their_mean_size": 21.9}, "PBE0-D3(BJ) against r²SCAN+rVV10": {"on_each_member's_sign": {"agree": 3, "disagree": 0}, "on_each_pair's_order": {"agree": 3, "disagree": 0}, "mean_difference": 0.26, "mean_absolute_difference_as_percent_of_the_mean_size": 18.9, "mean_absolute_difference_in_changes_between_members_as_percent_of_their_mean_size": 19.2}}}, {"quantity": "a typical barrier, in eV", "methods_and_checks": ["Plane-wave PAW DFT in VASP 6.6.1, at Γ, in periodic amorphous cells with no surface, which a learned potential quenched or annealed and DFT relaxed. The learned potential PET-MAD searched the bonds, and r²SCAN+rVV10 repeated a few. The other methods are single points at its structures. A molecule H–Y splits across a bond M–X, to give M–Y and X–H. It reacts, with no second one to help it, and energies have no zero-point term. A top is a path's highest saddle, and its barrier counts from the lowest minimum found before it, inside the film. A lowest value is among the few bonds that DFT repeated, and a typical one is a mean over about three near the potential's median. Energies over the free gas include the strain of making room in a cell of fixed volume, which a surface would spare, and which can outweigh the bonds' own energies in a dense film or for a large molecule. At a metal, Y usually ends among several cations, of which M is only one and needn't be the nearest, so a film's different bonds can give much the same products. In a silicate X may have no second Si, so that the reaction there cuts no bridge between two Si. These reactions missed our thin check against measurements: the lowest energies of reaction were about 1.1 eV (530%) too low, the measured ones lay between our lowest and typical ones, and one of three orders was wrong. In small molecules all four functionals put such tops about 0.2 eV (15%) under CCSD(T)'s, so their agreement doesn't bound the error. A typical value is also unsure by about 0.2 eV (11 to 27%), from the choice of bonds. In films with a metal, a harder search moved values by up to 0.4 eV (about half their size), and a large molecule's typical ones by far more."], "members": [{"member": "As–As", "note": "It's over 3 bonds. A doubt at one of them: The path's stretches weren't all joined by saddles' own descents, so it may have a further hump. A doubt at one of them: The path's stretches weren't all joined by saddles' own descents, so it may have a further hump.", "r²SCAN+rVV10": 1.73, "r²SCAN": 1.74, "rev-vdW-DF2": 1.56, "PBE0-D3(BJ)": 1.86}, {"member": "As–Se", "note": "It's over 3 bonds. A doubt at one of them: The path's stretches weren't all joined by saddles' own descents, so it may have a further hump.", "r²SCAN+rVV10": 1.39, "r²SCAN": 1.4, "rev-vdW-DF2": 1.25, "PBE0-D3(BJ)": 1.55}, {"member": "Se–Se", "note": "It's over 3 bonds. The potential found a path of this reaction's own at only 5 of 32 random bonds. M and X stay bonded at 1 of them.", "r²SCAN+rVV10": 2.08, "r²SCAN": 2.09, "rev-vdW-DF2": 1.78, "PBE0-D3(BJ)": 2.34}], "agreement": {"margin": 0.1, "all methods": {"on_each_member's_sign": {"agree": 3, "disagree": 0}, "on_each_pair's_order": {"agree": 3, "disagree": 0}}, "r²SCAN against r²SCAN+rVV10": {"on_each_member's_sign": {"agree": 3, "disagree": 0}, "on_each_pair's_order": {"agree": 3, "disagree": 0}, "mean_difference": 0.01, "mean_absolute_difference_as_percent_of_the_mean_size": 0.6, "mean_absolute_difference_in_changes_between_members_as_percent_of_their_mean_size": 0.0}, "rev-vdW-DF2 against r²SCAN+rVV10": {"on_each_member's_sign": {"agree": 3, "disagree": 0}, "on_each_pair's_order": {"agree": 3, "disagree": 0}, "mean_difference": -0.203, "mean_absolute_difference_as_percent_of_the_mean_size": 11.7, "mean_absolute_difference_in_changes_between_members_as_percent_of_their_mean_size": 23.2}, "PBE0-D3(BJ) against r²SCAN+rVV10": {"on_each_member's_sign": {"agree": 3, "disagree": 0}, "on_each_pair's_order": {"agree": 3, "disagree": 0}, "mean_difference": 0.183, "mean_absolute_difference_as_percent_of_the_mean_size": 10.6, "mean_absolute_difference_in_changes_between_members_as_percent_of_their_mean_size": 18.8}}}, {"quantity": "a typical energy of reaction, in eV", "methods_and_checks": ["Plane-wave PAW DFT in VASP 6.6.1, at Γ, in periodic amorphous cells with no surface, which a learned potential quenched or annealed and DFT relaxed. The learned potential PET-MAD searched the bonds, and r²SCAN+rVV10 repeated a few. The other methods are single points at its structures. A molecule H–Y splits across a bond M–X, to give M–Y and X–H. It reacts, with no second one to help it, and energies have no zero-point term. A top is a path's highest saddle, and its barrier counts from the lowest minimum found before it, inside the film. A lowest value is among the few bonds that DFT repeated, and a typical one is a mean over about three near the potential's median. Energies over the free gas include the strain of making room in a cell of fixed volume, which a surface would spare, and which can outweigh the bonds' own energies in a dense film or for a large molecule. At a metal, Y usually ends among several cations, of which M is only one and needn't be the nearest, so a film's different bonds can give much the same products. In a silicate X may have no second Si, so that the reaction there cuts no bridge between two Si. These reactions missed our thin check against measurements: the lowest energies of reaction were about 1.1 eV (530%) too low, the measured ones lay between our lowest and typical ones, and one of three orders was wrong. In small molecules all four functionals put such tops about 0.2 eV (15%) under CCSD(T)'s, so their agreement doesn't bound the error. A typical value is also unsure by about 0.2 eV (11 to 27%), from the choice of bonds. In films with a metal, a harder search moved values by up to 0.4 eV (about half their size), and a large molecule's typical ones by far more."], "members": [{"member": "As–As", "note": "It's over 3 bonds.", "r²SCAN+rVV10": 0.58, "r²SCAN": 0.72, "rev-vdW-DF2": 0.53, "PBE0-D3(BJ)": 0.71}, {"member": "As–Se", "note": "It's over 3 bonds.", "r²SCAN+rVV10": 0.4, "r²SCAN": 0.55, "rev-vdW-DF2": 0.42, "PBE0-D3(BJ)": 0.53}, {"member": "Se–Se", "note": "It's over 3 bonds. The potential found a path of this reaction's own at only 5 of 32 random bonds. M and X stay bonded at 1 of them.", "r²SCAN+rVV10": 1.27, "r²SCAN": 1.43, "rev-vdW-DF2": 1.14, "PBE0-D3(BJ)": 1.49}], "agreement": {"margin": 0.1, "all methods": {"on_each_member's_sign": {"agree": 3, "disagree": 0}, "on_each_pair's_order": {"agree": 3, "disagree": 0}}, "r²SCAN against r²SCAN+rVV10": {"on_each_member's_sign": {"agree": 3, "disagree": 0}, "on_each_pair's_order": {"agree": 3, "disagree": 0}, "mean_difference": 0.15, "mean_absolute_difference_as_percent_of_the_mean_size": 20.0, "mean_absolute_difference_in_changes_between_members_as_percent_of_their_mean_size": 2.3}, "rev-vdW-DF2 against r²SCAN+rVV10": {"on_each_member's_sign": {"agree": 3, "disagree": 0}, "on_each_pair's_order": {"agree": 3, "disagree": 0}, "mean_difference": -0.0533, "mean_absolute_difference_as_percent_of_the_mean_size": 8.9, "mean_absolute_difference_in_changes_between_members_as_percent_of_their_mean_size": 17.2}, "PBE0-D3(BJ) against r²SCAN+rVV10": {"on_each_member's_sign": {"agree": 3, "disagree": 0}, "on_each_pair's_order": {"agree": 3, "disagree": 0}, "mean_difference": 0.16, "mean_absolute_difference_as_percent_of_the_mean_size": 21.3, "mean_absolute_difference_in_changes_between_members_as_percent_of_their_mean_size": 10.3}}}]}